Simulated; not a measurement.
{"series": "H replaced by I, on Ge(111), with one H on each top Ge atom", "what_changes": "the coverage", "about": "These values are gathered from the members' own records, and the series may have further members that aren't given here. A pair of members is compared in the methods that have both. The methods disagree on it if two put it in opposite orders, each by more than any stated margin, and it's otherwise too close to tell if one is within that margin. Signs are counted likewise. A percentage is null where the mean size is within the margin. Agreement between methods doesn't show that they're right.", "quantities": [{"quantity": "the mean energy of H(surface) + HI(g) → I(surface) + H₂(g), in eV", "methods_and_checks": ["r²SCAN+rVV10, on the lowest structures that a search on learned potentials and DFT's relaxations found. A mean or a change counts from the starting surface. RPBE, rev-vdW-DF2 and HSE06 are single points on the r²SCAN+rVV10 structures and lattice, and of those only rev-vdW-DF2 has dispersion. The cell keeps the untreated lattice, so a modified layer can be strained. Energies have no zero-point, thermal or spin–orbit terms, and none is a barrier. Against measurements, r²SCAN+rVV10 overbound atoms on metals by a mean 12% of their bonds (28% for halogens), where RPBE erred by 5%, and its shifts of levels were off by 38%. Both missed our marks. No binding energy was checked on a semiconductor."], "members": [{"member": "0.8 per nm², or 1/9 for each (1×1) cell of the unreconstructed face", "note": "The added atoms lie on the surface, and break none of its back bonds.", "r²SCAN+rVV10": -1.07, "RPBE": -0.8, "rev-vdW-DF2": -1.09, "HSE06": -0.82}, {"member": "2.4 per nm², or 1/3 for each (1×1) cell of the unreconstructed face", "note": "The added atoms lie on the surface, and break none of its back bonds.", "r²SCAN+rVV10": -1.06, "RPBE": -0.78, "rev-vdW-DF2": -1.08, "HSE06": -0.81}, {"member": "4.8 per nm², or 2/3 for each (1×1) cell of the unreconstructed face", "note": "The added atoms lie on the surface, and break none of its back bonds.", "r²SCAN+rVV10": -0.94, "RPBE": -0.56, "rev-vdW-DF2": -0.95, "HSE06": -0.65}, {"member": "7.2 per nm², or 1 for each (1×1) cell of the unreconstructed face", "note": "The added atoms lie on the surface, and break none of its back bonds.", "r²SCAN+rVV10": -0.83, "RPBE": -0.38, "rev-vdW-DF2": -0.83, "HSE06": -0.52}], "agreement": {"margin": 0.03, "all methods": {"on_each_member's_sign": {"agree": 4, "disagree": 0}, "on_each_pair's_order": {"agree": 5, "disagree": 0, "too_close_to_tell": 1}}, "RPBE against r²SCAN+rVV10": {"on_each_member's_sign": {"agree": 4, "disagree": 0}, "on_each_pair's_order": {"agree": 5, "disagree": 0, "too_close_to_tell": 1}, "mean_difference": 0.345, "mean_absolute_difference_as_percent_of_the_mean_size": 35.4, "mean_absolute_difference_in_changes_between_members_as_percent_of_their_mean_size": 76.2}, "rev-vdW-DF2 against r²SCAN+rVV10": {"on_each_member's_sign": {"agree": 4, "disagree": 0}, "on_each_pair's_order": {"agree": 5, "disagree": 0, "too_close_to_tell": 1}, "mean_difference": -0.0125, "mean_absolute_difference_as_percent_of_the_mean_size": 1.3, "mean_absolute_difference_in_changes_between_members_as_percent_of_their_mean_size": 8.3}, "HSE06 against r²SCAN+rVV10": {"on_each_member's_sign": {"agree": 4, "disagree": 0}, "on_each_pair's_order": {"agree": 5, "disagree": 0, "too_close_to_tell": 1}, "mean_difference": 0.275, "mean_absolute_difference_as_percent_of_the_mean_size": 28.2, "mean_absolute_difference_in_changes_between_members_as_percent_of_their_mean_size": 26.2}}}, {"quantity": "the rise of the vacuum level over the slab's inside, in eV", "methods_and_checks": ["r²SCAN+rVV10, on the lowest structures that a search on learned potentials and DFT's relaxations found. A mean or a change counts from the starting surface. RPBE, rev-vdW-DF2 and HSE06 are single points on the r²SCAN+rVV10 structures and lattice, and of those only rev-vdW-DF2 has dispersion. The cell keeps the untreated lattice, so a modified layer can be strained. Energies have no zero-point, thermal or spin–orbit terms, and none is a barrier. Against measurements, r²SCAN+rVV10 overbound atoms on metals by a mean 12% of their bonds (28% for halogens), where RPBE erred by 5%, and its shifts of levels were off by 38%. Both missed our marks. No binding energy was checked on a semiconductor."], "members": [{"member": "0.8 per nm², or 1/9 for each (1×1) cell of the unreconstructed face", "r²SCAN+rVV10": 0.27, "RPBE": 0.25, "rev-vdW-DF2": 0.25, "HSE06": 0.28}, {"member": "2.4 per nm², or 1/3 for each (1×1) cell of the unreconstructed face", "r²SCAN+rVV10": 0.63, "RPBE": 0.59, "rev-vdW-DF2": 0.57, "HSE06": 0.67}, {"member": "4.8 per nm², or 2/3 for each (1×1) cell of the unreconstructed face", "r²SCAN+rVV10": 0.76, "RPBE": 0.67, "rev-vdW-DF2": 0.67, "HSE06": 0.8}, {"member": "7.2 per nm², or 1 for each (1×1) cell of the unreconstructed face", "r²SCAN+rVV10": 0.76, "RPBE": 0.64, "rev-vdW-DF2": 0.66, "HSE06": 0.8}], "agreement": {"margin": 0.03, "all methods": {"on_each_member's_sign": {"agree": 4, "disagree": 0}, "on_each_pair's_order": {"agree": 5, "disagree": 0, "too_close_to_tell": 1}}, "RPBE against r²SCAN+rVV10": {"on_each_member's_sign": {"agree": 4, "disagree": 0}, "on_each_pair's_order": {"agree": 5, "disagree": 0, "too_close_to_tell": 1}, "mean_difference": -0.0675, "mean_absolute_difference_as_percent_of_the_mean_size": 11.2, "mean_absolute_difference_in_changes_between_members_as_percent_of_their_mean_size": 21.9}, "rev-vdW-DF2 against r²SCAN+rVV10": {"on_each_member's_sign": {"agree": 4, "disagree": 0}, "on_each_pair's_order": {"agree": 5, "disagree": 0, "too_close_to_tell": 1}, "mean_difference": -0.0675, "mean_absolute_difference_as_percent_of_the_mean_size": 11.2, "mean_absolute_difference_in_changes_between_members_as_percent_of_their_mean_size": 16.9}, "HSE06 against r²SCAN+rVV10": {"on_each_member's_sign": {"agree": 4, "disagree": 0}, "on_each_pair's_order": {"agree": 5, "disagree": 0, "too_close_to_tell": 1}, "mean_difference": 0.0325, "mean_absolute_difference_as_percent_of_the_mean_size": 5.4, "mean_absolute_difference_in_changes_between_members_as_percent_of_their_mean_size": 5.6}}}, {"quantity": "the energy to take off GeI(g), in eV", "methods_and_checks": ["r²SCAN+rVV10. Each value is one local removal from the lowest structure that a search found, with ligands from within 5 Å. What stays behind was only relaxed, so a value is an upper bound, and can jump by several eV between members with the atom that was within reach and how well its hole heals. All the methods share those structures, so their agreement doesn't make such a jump a trend in etching. None has been checked against a measurement. RPBE, rev-vdW-DF2 and HSE06 are single points on the r²SCAN+rVV10 structures and lattice, and of those only rev-vdW-DF2 has dispersion. The cell keeps the untreated lattice, so a modified layer can be strained. Energies have no zero-point, thermal or spin–orbit terms, and none is a barrier."], "members": [{"member": "0.8 per nm², or 1/9 for each (1×1) cell of the unreconstructed face", "note": "Bonds cut: 3 Ge–Ge. It had 1 of its 1 ligand already. Its own record lists a doubt.", "r²SCAN+rVV10": 5.12, "RPBE": 3.47, "rev-vdW-DF2": 4.23, "HSE06": 4.85}, {"member": "2.4 per nm², or 1/3 for each (1×1) cell of the unreconstructed face", "note": "Bonds cut: 3 Ge–Ge. It had 1 of its 1 ligand already. Its own record lists a doubt.", "r²SCAN+rVV10": 5.13, "RPBE": 3.46, "rev-vdW-DF2": 4.26, "HSE06": 4.84}, {"member": "4.8 per nm², or 2/3 for each (1×1) cell of the unreconstructed face", "note": "Bonds cut: 3 Ge–Ge. It had 1 of its 1 ligand already. Its own record lists a doubt.", "r²SCAN+rVV10": 4.79, "RPBE": 2.63, "rev-vdW-DF2": 3.64, "HSE06": 4.5}, {"member": "7.2 per nm², or 1 for each (1×1) cell of the unreconstructed face", "note": "Bonds cut: 3 Ge–Ge. It had 1 of its 1 ligand already. Its own record lists a doubt.", "r²SCAN+rVV10": 4.33, "RPBE": 1.88, "rev-vdW-DF2": 3.01, "HSE06": 4.09}], "agreement": {"margin": 0.03, "all methods": {"on_each_member's_sign": {"agree": 4, "disagree": 0}, "on_each_pair's_order": {"agree": 5, "disagree": 0, "too_close_to_tell": 1}}, "RPBE against r²SCAN+rVV10": {"on_each_member's_sign": {"agree": 4, "disagree": 0}, "on_each_pair's_order": {"agree": 5, "disagree": 0, "too_close_to_tell": 1}, "mean_difference": -1.98, "mean_absolute_difference_as_percent_of_the_mean_size": 40.9, "mean_absolute_difference_in_changes_between_members_as_percent_of_their_mean_size": 105.9}, "rev-vdW-DF2 against r²SCAN+rVV10": {"on_each_member's_sign": {"agree": 4, "disagree": 0}, "on_each_pair's_order": {"agree": 5, "disagree": 0, "too_close_to_tell": 1}, "mean_difference": -1.06, "mean_absolute_difference_as_percent_of_the_mean_size": 21.8, "mean_absolute_difference_in_changes_between_members_as_percent_of_their_mean_size": 59.0}, "HSE06 against r²SCAN+rVV10": {"on_each_member's_sign": {"agree": 4, "disagree": 0}, "on_each_pair's_order": {"agree": 5, "disagree": 0, "too_close_to_tell": 1}, "mean_difference": -0.273, "mean_absolute_difference_as_percent_of_the_mean_size": 5.6, "mean_absolute_difference_in_changes_between_members_as_percent_of_their_mean_size": 6.2}}}, {"quantity": "the mean energy of H(surface) + HI(g) → I(surface) + H₂(g), with the RPA, in eV", "methods_and_checks": ["r²SCAN+rVV10, as for the other mean energy. The RPA is exact exchange and the random-phase approximation's correlation on PBEsol's orbitals, in the DFT code, as single points without spin on the r²SCAN+rVV10 structures, and rSE adds renormalised single excitations. The slabs have one shifted k-point, or 2×2 where that needed a large correction, and 10 Å or more of vacuum, and the response a cutoff of 200 eV, with the DFT code's own corrections for the mesh and that cutoff. A 2×2 mesh moved three such energies by at most 2%, and six with large corrections by 1 to 22% (about 0.02 eV at most). 400 eV moved three on Si(100) by about 1%. These values haven't been checked against measurements."], "members": [{"member": "0.8 per nm², or 1/9 for each (1×1) cell of the unreconstructed face", "r²SCAN+rVV10": -1.07, "RPA": -1.08, "RPA+rSE": -1.11}, {"member": "2.4 per nm², or 1/3 for each (1×1) cell of the unreconstructed face", "r²SCAN+rVV10": -1.06, "RPA": -1.06, "RPA+rSE": -1.1}, {"member": "4.8 per nm², or 2/3 for each (1×1) cell of the unreconstructed face", "r²SCAN+rVV10": -0.94, "RPA": -0.98, "RPA+rSE": -1.02}, {"member": "7.2 per nm², or 1 for each (1×1) cell of the unreconstructed face", "r²SCAN+rVV10": -0.83, "RPA": -0.88, "RPA+rSE": -0.93}], "agreement": {"margin": 0.03, "all methods": {"on_each_member's_sign": {"agree": 4, "disagree": 0}, "on_each_pair's_order": {"agree": 5, "disagree": 0, "too_close_to_tell": 1}}, "RPA against r²SCAN+rVV10": {"on_each_member's_sign": {"agree": 4, "disagree": 0}, "on_each_pair's_order": {"agree": 5, "disagree": 0, "too_close_to_tell": 1}, "mean_difference": -0.025, "mean_absolute_difference_as_percent_of_the_mean_size": 2.6, "mean_absolute_difference_in_changes_between_members_as_percent_of_their_mean_size": 21.4}, "RPA+rSE against r²SCAN+rVV10": {"on_each_member's_sign": {"agree": 4, "disagree": 0}, "on_each_pair's_order": {"agree": 5, "disagree": 0, "too_close_to_tell": 1}, "mean_difference": -0.065, "mean_absolute_difference_as_percent_of_the_mean_size": 6.7, "mean_absolute_difference_in_changes_between_members_as_percent_of_their_mean_size": 26.2}}}, {"quantity": "the energy to take off GeI₂(g), in eV", "methods_and_checks": ["r²SCAN+rVV10. Each value is one local removal from the lowest structure that a search found, with ligands from within 5 Å. What stays behind was only relaxed, so a value is an upper bound, and can jump by several eV between members with the atom that was within reach and how well its hole heals. All the methods share those structures, so their agreement doesn't make such a jump a trend in etching. None has been checked against a measurement. RPBE, rev-vdW-DF2 and HSE06 are single points on the r²SCAN+rVV10 structures and lattice, and of those only rev-vdW-DF2 has dispersion. The cell keeps the untreated lattice, so a modified layer can be strained. Energies have no zero-point, thermal or spin–orbit terms, and none is a barrier."], "members": [{"member": "2.4 per nm², or 1/3 for each (1×1) cell of the unreconstructed face", "note": "Bonds cut: 3 Ge–Ge, 1 Ge–H and 2 Ge–I. It had none of its 2 ligands, and took 2 from other atoms. Its own record lists a doubt.", "r²SCAN+rVV10": 5.38, "RPBE": 3.47, "rev-vdW-DF2": 4.45, "HSE06": 5.0}, {"member": "4.8 per nm², or 2/3 for each (1×1) cell of the unreconstructed face", "note": "Bonds cut: 3 Ge–Ge and 1 Ge–I. It had 1 of its 2 ligands, and took 1 from other atoms. Its own record lists a doubt.", "r²SCAN+rVV10": 4.31, "RPBE": 1.75, "rev-vdW-DF2": 3.07, "HSE06": 3.69}, {"member": "7.2 per nm², or 1 for each (1×1) cell of the unreconstructed face", "note": "Bonds cut: 1 Ge–I and 3 Ge–Ge. It had 1 of its 2 ligands, and took 1 from other atoms. Its own record lists a doubt.", "r²SCAN+rVV10": 3.6, "RPBE": 0.54, "rev-vdW-DF2": 2.21, "HSE06": 2.92}], "agreement": {"margin": 0.03, "all methods": {"on_each_member's_sign": {"agree": 3, "disagree": 0}, "on_each_pair's_order": {"agree": 3, "disagree": 0}}, "RPBE against r²SCAN+rVV10": {"on_each_member's_sign": {"agree": 3, "disagree": 0}, "on_each_pair's_order": {"agree": 3, "disagree": 0}, "mean_difference": -2.51, "mean_absolute_difference_as_percent_of_the_mean_size": 56.7, "mean_absolute_difference_in_changes_between_members_as_percent_of_their_mean_size": 64.6}, "rev-vdW-DF2 against r²SCAN+rVV10": {"on_each_member's_sign": {"agree": 3, "disagree": 0}, "on_each_pair's_order": {"agree": 3, "disagree": 0}, "mean_difference": -1.19, "mean_absolute_difference_as_percent_of_the_mean_size": 26.8, "mean_absolute_difference_in_changes_between_members_as_percent_of_their_mean_size": 25.8}, "HSE06 against r²SCAN+rVV10": {"on_each_member's_sign": {"agree": 3, "disagree": 0}, "on_each_pair's_order": {"agree": 3, "disagree": 0}, "mean_difference": -0.56, "mean_absolute_difference_as_percent_of_the_mean_size": 12.6, "mean_absolute_difference_in_changes_between_members_as_percent_of_their_mean_size": 16.9}}}, {"quantity": "the energy to take off GeI₄(g), in eV", "methods_and_checks": ["r²SCAN+rVV10. Each value is one local removal from the lowest structure that a search found, with ligands from within 5 Å. What stays behind was only relaxed, so a value is an upper bound, and can jump by several eV between members with the atom that was within reach and how well its hole heals. All the methods share those structures, so their agreement doesn't make such a jump a trend in etching. None has been checked against a measurement. RPBE, rev-vdW-DF2 and HSE06 are single points on the r²SCAN+rVV10 structures and lattice, and of those only rev-vdW-DF2 has dispersion. The cell keeps the untreated lattice, so a modified layer can be strained. Energies have no zero-point, thermal or spin–orbit terms, and none is a barrier."], "members": [{"member": "4.8 per nm², or 2/3 for each (1×1) cell of the unreconstructed face", "note": "Bonds cut: 3 Ge–Ge and 3 Ge–I. It had 1 of its 4 ligands, and took 3 from other atoms. Its own record lists a doubt.", "r²SCAN+rVV10": 5.78, "RPBE": 2.66, "rev-vdW-DF2": 4.54, "HSE06": 4.78}, {"member": "7.2 per nm², or 1 for each (1×1) cell of the unreconstructed face", "note": "Bonds cut: 3 Ge–I and 3 Ge–Ge. It had 1 of its 4 ligands, and took 3 from other atoms. Its own record lists a doubt.", "r²SCAN+rVV10": 4.99, "RPBE": 1.12, "rev-vdW-DF2": 3.56, "HSE06": 3.85}], "agreement": {"margin": 0.03, "all methods": {"on_each_member's_sign": {"agree": 2, "disagree": 0}, "on_each_pair's_order": {"agree": 1, "disagree": 0}}, "RPBE against r²SCAN+rVV10": {"on_each_member's_sign": {"agree": 2, "disagree": 0}, "on_each_pair's_order": {"agree": 1, "disagree": 0}, "mean_difference": -3.5, "mean_absolute_difference_as_percent_of_the_mean_size": 64.9, "mean_absolute_difference_in_changes_between_members_as_percent_of_their_mean_size": 94.9}, "rev-vdW-DF2 against r²SCAN+rVV10": {"on_each_member's_sign": {"agree": 2, "disagree": 0}, "on_each_pair's_order": {"agree": 1, "disagree": 0}, "mean_difference": -1.34, "mean_absolute_difference_as_percent_of_the_mean_size": 24.8, "mean_absolute_difference_in_changes_between_members_as_percent_of_their_mean_size": 24.1}, "HSE06 against r²SCAN+rVV10": {"on_each_member's_sign": {"agree": 2, "disagree": 0}, "on_each_pair's_order": {"agree": 1, "disagree": 0}, "mean_difference": -1.07, "mean_absolute_difference_as_percent_of_the_mean_size": 19.9, "mean_absolute_difference_in_changes_between_members_as_percent_of_their_mean_size": 17.7}}}]}